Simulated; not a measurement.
{"formula": "CaMgTi2O6", "space_group": "C2/c", "property": "spin–orbit splittings at the band edges", "method": {"name": "r²SCAN with spin–orbit coupling", "program": "dft", "known_error": "In our tests on 11 semiconductors with no atom heavier than tellurium, r²SCAN's split-off energies were typically 5% under the measured ones (in Carrier and Wei, arXiv:cond-mat/0403409), while its gaps are usually too narrow, and its spin splittings have had only one test against measurement (Sakano et al., arXiv:1205.3005)."}, "notes": ["The bands, and so the gap, were made self-consistent with spin–orbit coupling, with no atom moved.", "The crystal has an inversion, which with time reversal keeps every level twofold, so no band's spins are split.", "Coordinates of k are in the reciprocal axes of the conventional cell.", "The remaining notes are on the crystal's structure and ground state.", "In a wide-gap oxide of Ti, V, Nb, Ta, Mo or W, the gap in r²SCAN is typically 0 to 15% below the measured edge of absorption, by our tests."], "structure": {"cell": {"a": 9.276, "b": 10.611, "c": 6.157, "beta": 114.93}, "sites": [["Ca", "4e", 0, 0.103, 0.25], ["Mg", "4e", 0, 0.8011, 0.25], ["Ti", "8f", 0.1515, 0.4192, 0.1875], ["O", "8f", 0.1039, 0.2624, 0.0785], ["O", "8f", 0.1171, 0.4524, 0.4616], ["O", "8f", 0.1324, 0.0757, 0.6753]], "relaxed_in": "r²SCAN", "starting_structure": "a calculated one from the Alexandria database"}, "values": {"r²SCAN_gap_without_the_coupling_eV": 4.17, "r²SCAN_gap_with_the_coupling_eV": 4.17, "valence_top_at": "near k = (0.42, 0, −0.17)", "conduction_bottom_at": "near k = (0, 0, 0.17)", "valence_spin_splitting_meV": 0, "valence_spin_splitting_coefficient_α_eV_Å": 0, "conduction_spin_splitting_meV": 0, "conduction_spin_splitting_coefficient_α_eV_Å": 0}, "ground_state": {"method": "r²SCAN", "program": "dft", "energy_above_hull_meV_per_atom": 91, "magnetic_order": "none"}, "notes_on_the_results": {"notes": ["Without the coupling, neither edge is a threefold level that lies clear of the other bands, so no split-off energy is given."]}, "run_times": {"this_property": ["r²SCAN+SOC single point with band energies (20 atoms, 36 k-points, with a search for the band edges over many further k-points): 12 s on 16 vCPUs (AMD EPYC)."]}}